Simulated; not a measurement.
{"formula": "BaMg2(BO3)2", "space_group": "P-1", "property": "surface energy and band edges", "of": {"face": "(0 1 0)", "termination": "O, with O at 0.51 Å and MgB at 0.69 Å beneath it as cut"}, "method": {"name": "r²SCAN on a slab, with HSE06 for the band edges that are marked so", "program": "dft", "known_error": "In our tests on ten faces, ionisation energies were on average 0.4 eV off in HSE06 and 0.8 in r²SCAN, and up to 1.1 and 1.7 too low (MgO), and seven faces' affinities 0.3 and 0.4 eV off on average, and up to 0.9 and 1.2; the surface energy is untested."}, "notes": ["The band edges are the crystal's own, and leave out the face's states in the gap.", "The cut breaks 6.1 B–O (1.36 Å) and 6.1 Mg–O (1.96 Å) bonds per nm², for the two new faces together.", "The slab is bare and stoichiometric. A learned potential (PET-OMat) chose its cut and starting positions, from which r²SCAN relaxed it, with its middle held. A reconstruction may have been missed.", "The remaining notes are on the crystal's structure and ground state.", "The gap in r²SCAN is typically 20 to 30% too narrow, by our tests."], "caution": "Some of these results are doubtful; see the notes after them.", "structure": {"cell": {"a": 4.975, "b": 5.183, "c": 6.91, "alpha": 86.47, "beta": 73.28, "gamma": 62.34}, "sites": [["Ba", "1a", 0, 0, 0], ["Mg", "2i", 0.4243, 0.3219, 0.6433], ["B", "2i", 0.2685, 0.3068, 0.2723], ["O", "2i", 0.0225, 0.535, 0.2233], ["O", "2i", 0.3368, 0.022, 0.2404], ["O", "2i", 0.478, 0.3542, 0.3465]], "relaxed_in": "r²SCAN", "starting_structure": "a calculated one from the Alexandria database", "slab": {"atoms": 55, "thickness_A": 22.9, "surface_cell": {"a": 4.97, "b": 6.91, "gamma": 106.7}}}, "values": {"surface_energy_J_per_m2": 0.6, "ionisation_energy_eV": 6.04, "electron_affinity_eV": 1.57, "ionisation_energy_hse06_eV": 6.86, "electron_affinity_hse06_eV": 1.25, "gap_at_face_eV": 4.37, "empty_surface_states_below_conduction_bottom_eV": 0.11, "tensile_surface_stress_averaged_over_directions_N_per_m": 0.7, "outer_atoms_move_out_from_slab_middle_A": {"O": -0.56}}, "ground_state": {"method": "r²SCAN", "program": "dft", "energy_above_hull_meV_per_atom": 71, "magnetic_order": "none"}, "notes_on_the_results": {"notes": ["Relaxing forms new B–O bonds of 1.36 Å in place of severed ones.", "It moves B atoms by up to 1.5 Å, so the values are of a face that has rearranged, and may no longer end as it was cut."]}, "run_times": {"this_property": ["The learned potential PET-OMat, first guess at the structure, which DFT may not use (11 atoms): 10 s on 4 vCPUs (AMD EPYC).", "The learned potential PET-OMat, screening and relaxations of candidate slabs, 3 runs (at most 128 atoms): from 2.0 min (1 face) to 10 min (13 faces) on 16 vCPUs (AMD EPYC), summing to 15 min.", "r²SCAN relaxation in a fixed cell, 8 runs (cell with vacuum): from 15 s (22 atoms, 16 k-points, 8 steps) to 53 s (66 atoms, 8 k-points, 12 steps) on 16 vCPUs (AMD EPYC), summing to 3.8 min.", "r²SCAN single point, 9 runs: from 7 s (22 atoms, 48 k-points) to 31 s (66 atoms, 12 k-points, cell with vacuum) on 16 vCPUs (AMD EPYC), summing to 2.5 min.", "r²SCAN single point, 6 runs: from 10 s (11 atoms, 96 k-points) to 22 s (33 atoms, 6 k-points, cell with vacuum) on 4 vCPUs (AMD EPYC), summing to 86 s.", "r²SCAN single point with band energies, 4 runs (cell with vacuum): from 17 s (33 atoms, 20 k-points, bands at 38 k-points) to 51 s (66 atoms, 12 k-points, bands at 29 k-points) on 16 vCPUs (AMD EPYC), summing to 2.6 min.", "r²SCAN single point with band energies, 2 runs (11 atoms, bands at 1 k-point): 9 s (48 k-points) and 9 s (60 k-points) on 4 vCPUs (AMD EPYC).", "HSE06 single point with band energies (11 atoms, 48 k-points, bands at 1 k-point): 9 s on 16 vCPUs (AMD EPYC).", "HSE06 single point, 3 runs (cell with vacuum): from 15 s (22 atoms, 9 k-points) to 49 s (44 atoms, 6 k-points) on 16 vCPUs (AMD EPYC), summing to 95 s.", "Together these used 7.0 vCPU-hours.", "These runs were for 4 cuts of its faces together."]}}